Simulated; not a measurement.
{"formula": "AgTi3S6", "space_group": "P-31c", "property": "relaxed structure and formation energy", "method": {"name": "r²SCAN", "program": "dft", "known_error": "On compounds other than oxides and halides in our tests, it missed measured formation enthalpies by 0.06 eV per atom and volumes by 1.6% on average. Its competing phases and elements may have used any of our builds. Put on one zero, their energies agreed within 0.13 meV per atom in nine of ten, but about one magnetic run in fifty ended in another state."}, "notes": ["A learned potential took the relaxation's first steps, and DFT finished it. No distortion of lower symmetry was looked for, except any that an order of spins or orbitals brings, so the crystal may be unstable against one.", "The hull is built from a list of measured and predicted phases of these elements, in the same method. Most of those were relaxed by a learned potential and then loosely by DFT, which in a few left the potential's cell as it was.", "In our tests the cohesive energies of 22 transition metals missed by 0.4 eV per atom on average, and a compound carries its elements' errors in proportion.", "The states at the Fermi level are averaged over about 0.1 eV.", "A label such as Ti1 counts that element's sites, in the structure's order.", "The formation energy is relative to fcc Ag, ω-Ti (lower in r²SCAN than its usual form) and orthorhombic S₈."], "structure": {"cell": {"a": 5.95, "c": 12.784}, "sites": [["Ag", "2c", "1/3", "2/3", 0.25], ["Ti", "2b", 0, 0, 0], ["Ti", "4f", "1/3", "2/3", -0.0017], ["S", "12i", 0.0032, 0.333, 0.6112]], "relaxed_in": "r²SCAN", "before_relaxation": {"source": "a calculated one from the Open Quantum Materials Database", "space_group": "P-31c", "cell": {"a": 5.915, "c": 12.914}, "sites": [["Ag", "2c", "1/3", "2/3", 0.25], ["Ti", "2b", 0, 0, 0], ["Ti", "4f", "1/3", "2/3", 0], ["S", "12i", 0.0052, 0.3337, 0.6112]]}}, "values": {"formation_energy_eV_per_atom": -1.351, "energy_above_hull_meV_per_atom": 1, "cohesive_energy_eV_per_atom": 4.82, "band_gap_eV": 0.0, "states_at_fermi_level_per_eV_per_atom": 0.41, "unenhanced_sommerfeld_coefficient_mJ_per_K2_per_mol_of_atoms": 0.97, "density_g_per_cm3": 3.76, "volume_Å3_per_atom": 19.6, "magnetic_order": "none", "dimensions_of_bonding": 3, "is_polar": false, "nearest_neighbours_Å": {"Ti–S": 2.42, "Ag–S": 2.68}, "neighbours": {"Ag": "6 S at 2.68 Å and 2 Ti at 3.22 Å [AgS₆ octahedron, angles 81 to 99°]", "Ti1": "6 S at 2.43 Å [TiS₆ octahedron]", "Ti2": "6 S (3 at 2.42 and 3 at 2.47 Å) and 1 Ag at 3.22 Å [TiS₆ octahedron]", "S": "3 Ti (1 at 2.42, 1 at 2.43 and 1 at 2.47 Å) and 1 Ag at 2.68 Å"}, "shortest_distances_of_other_pairs_Å": {"Ti–Ti": 3.44}, "lowest_mixture_of_other_formulas": [{"formula": "AgTi4S8", "space_group": "C2/m", "share_of_atoms": 0.975, "formation_energy_eV_per_atom": -1.387, "structure_is_by_analogy": true}, {"formula": "Ag", "share_of_atoms": 0.025}], "energy_above_that_mixture_meV_per_atom": 1}, "notes_on_the_results": {"notes": ["Through its 6 S, Ag shares faces with 2 Ti, and corners with 12 Ti. Through its 6 S, Ti1 shares edges with 6 Ti, and corners with 6 Ag. Through its 6 S, Ti2 shares a face with 1 Ag, edges with 6 Ti, and corners with 3 Ag.", "Another structure of this formula, one from the Materials Project in space group R-3, is level with the crystal, and has nearly the same volume.", "No lower state came from starting with parallel or opposed spins. The first, coarse run had moments, which died in the relaxation."]}, "run_times": {"relaxation_and_ground_state": ["r²SCAN single point, 2 runs (20 atoms): 9 s (108 k-points, light settings) and 16 s (32 k-points, spin-polarised) on 4 vCPUs (AMD EPYC).", "r²SCAN single point, 9 runs (20 atoms): from 8 s to 15 s (both of those: 108 k-points, spin-polarised, light settings) on 16 vCPUs (AMD EPYC), summing to 96 s.", "r²SCAN relaxation, 2 runs (20 atoms, 147 k-points, spin-polarised, 6 steps): 20 to 24 s each on 16 vCPUs (AMD EPYC).", "r²SCAN single point with band energies (20 atoms, 147 k-points, bands at 72 k-points): 10 s on 16 vCPUs (AMD EPYC).", "Together these used 42 vCPU-minutes."]}}